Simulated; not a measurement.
{"formula": "AgMgZnF6", "space_group": "C2/c", "property": "effective masses", "method": {"name": "r²SCAN without spin–orbit coupling or phonons, as the bare bands' conductivity masses, averaged over each edge's carriers at 300 K", "program": "The DFT code and BoltzTraP2 26.3.1"}, "notes": ["A carrier's mass is the harmonic mean over directions.", "The distance to the next band is the least at one k-point, among the states within 0.1 eV of the edge.", "The moments are held in their order, which a real crystal may have lost at 300 K. Another order, even of nearly the same energy, can halve or double a heavy mass.", "Values are capped at 50 mₑ. A heavier mass is only rough, and the interpolation's noise can make it far too light.", "The remaining notes are on the crystal's structure and ground state.", "r²SCAN can choose the wrong magnetic order, or give one to a crystal that really has none."], "caution": "Some of these results are doubtful; see the notes after them.", "structure": {"cell": {"a": 5.16, "b": 9.247, "c": 9.407, "beta": 91.7}, "sites": [["Ag", "4a", 0, 0, 0], ["Mg", "4e", 0, 0.3504, 0.25], ["Zn", "4e", 0, 0.6827, 0.25], ["F", "8f", 0.1575, 0.4879, 0.8629], ["F", "8f", 0.1826, 0.1537, 0.869], ["F", "8f", 0.1876, 0.2019, 0.3577]], "relaxed_in": "r²SCAN", "starting_structure": "a calculated one from the Alexandria database"}, "values": {"electron_mass_mₑ": 22, "electron_masses_by_direction_mₑ": {"at 20° from the normal to the ab plane": 15, "along b": 19, "at 20° from a": "over 50"}, "electron_density_of_states_mass_mₑ": 12, "effective_density_of_conduction_states_at_300_K_per_cm3": 1.1e+21, "distance_to_the_next_conduction_band_of_its_spin_eV": 0.0, "hole_mass_mₑ": 4.0, "hole_masses_by_direction_mₑ": {"at 15° from [10−1]": 3.1, "along b": 4.0, "at 17° from [101]": 5.4}, "hole_density_of_states_mass_mₑ": 3.7, "effective_density_of_valence_states_at_300_K_per_cm3": 1.8e+20, "distance_to_the_next_valence_band_of_its_spin_eV": 0.05}, "ground_state": {"method": "r²SCAN", "program": "dft", "energy_above_hull_meV_per_atom": 47, "magnetic_order": "antiferromagnetic"}, "notes_on_the_results": {"notes": ["Electrons: 14.6 mₑ at 20° from the normal to the ab plane, 19.4 along b and 70 at 20° from a, with a harmonic mean of 22.3. Their density-of-states mass, with all bands and valleys, is 12.5 mₑ. At the edge's own wavevector, the next band of its spin lies 0.14 eV higher. Among the states within 0.1 eV of the edge, that vertical distance falls to zero.", "The gap of these bands, 0.91 eV, is well under HSE06's, 2.74, so their edges may be other states than the real ones, or have other shapes.", "The magnetic cell is twice as large as the crystal's primitive cell. That folds the bands, so the next band can be the same one, brought from another wavevector.", "The remaining notes are on the crystal's structure and ground state.", "The crystal's relaxation began in space group P-31c with 18 atoms in the primitive cell, and didn't keep that symmetry.", "Against the structure on which the magnetic orders were first compared, the lowest one's relaxation strains the crystal by up to 2.2% and shifts atoms by up to 0.24 Å.", "Without a U, the gap in r²SCAN of a compound with moments on an open d shell can be several times too narrow."], "on_the_method": {"known_error": "We have no test on magnets or on bands as narrow as its electrons' and holes', whose masses depend strongly on the functional, and whose real carriers often hop as small polarons."}}, "run_times": {"this_property": ["r²SCAN single point with band energies, 8 runs (36 atoms, 384 k-points, spin-polarised): from 1.7 min (bands at 46 k-points) to 3.2 min (bands at 129 k-points) on 16 vCPUs (AMD EPYC), summing to 21 min.", "BoltzTraP2, band interpolation and Boltzmann transport (36 atoms, 14 bands, 400 irreducible k-points): 9 s on 4 vCPUs (AMD EPYC).", "Together these used 5.6 vCPU-hours."]}}